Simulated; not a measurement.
{"formula": "V4WCr3", "space_group": "Pmmm", "property": "orbital make-up of the electronic states", "method": {"name": "r²SCAN, with Löwdin's projections of the states", "program": "our DFT code", "known_error": "In our tests on 61 crystals, our DFT code and VASP agreed within 0.05 eV on a centre and 1 point on a share nine times in ten, but another choice of orbitals often changes a share by 10 to 60% of itself, and typically moves a centre by 0.1 eV, or by 0.3 for an early metal's d and 0.7 for a metal's p."}, "notes": ["Our DFT code projects the states on free atoms' orbitals, made orthogonal by Löwdin's method, and our own script averages over energy, so counts and shares are approximate.", "A shell's centre is the mean energy of the middle 80% of its filled states, over all its element's atoms, and its marks are the means around their 10% and 90% points. Its count includes its share of the bonds, so a formally empty shell has one too.", "Energies are from the Fermi level, and states are counted down to −17 eV. A shell may have gaps between its marks, so its centre is a mean and needn't be a level. Weight in a distant band can pull a mark far out, and the centre too.", "Densities of states are of both spins, and are converged to about 5%, except beside narrow peaks and in dips. Those at the Fermi level are averaged over about 0.1 eV, so beside a steep edge they take in its tail.", "The rest of the states lies in shells that aren't named, such as most elements' outer s, or in no orbital, as between the atoms. Most metals' empty p shells aren't projected on, so their neighbours' counts and shares take in part of that weight.", "These states are calculated without spin–orbit coupling, which would split W 5d.", "The remaining notes are on the crystal's structure and ground state.", "r²SCAN puts the magnetic metals Cr, Fe and Co too low in energy beside many of their compounds, so one that has been made can seem unstable, most of all where that element is among its competing phases.", "r²SCAN can give a metal moments that are too large, or that the real one lacks, and can choose the wrong order."], "values": {"filled_shells": {"V 3d": {"electrons_per_atom": 3.9, "centre_eV": -1.63, "lower_mark_eV": -3.4, "upper_mark_eV": -0.4}, "W 5d": {"electrons_per_atom": 5.1, "centre_eV": -2.31, "lower_mark_eV": -4.0, "upper_mark_eV": -0.6}, "Cr 3d": {"electrons_per_atom": 5.2, "centre_eV": -1.62, "lower_mark_eV": -3.2, "upper_mark_eV": -0.5}}, "states_at_the_fermi_level_per_eV_per_atom": 0.89, "mean_states_per_eV_per_atom_in_ranges_from_the_fermi_level": {"−1.5 to 0 eV": 1.57, "−0.3 to 0 eV": 1.08, "0 to 0.3 eV": 0.82, "0 to 1.5 eV": 0.52}, "shares_at_the_fermi_level_percent": {"V 3d": 45, "Cr 3d": 33, "W 5d": 8, "the rest": 14}, "states_at_the_fermi_level_per_eV_per_atom_of_its_element": {"V 3d": 0.81, "W 5d": 0.57, "Cr 3d": 0.78}}, "structure": {"cell": {"a": 2.972, "b": 4.202, "c": 8.424}, "sites": [["V", "1a", 0, 0, 0], ["V", "1c", 0, 0, 0.5], ["V", "2r", 0, 0.5, 0.2604], ["W", "1f", 0.5, 0.5, 0], ["Cr", "1h", 0.5, 0.5, 0.5], ["Cr", "2s", 0.5, 0, 0.2565]], "relaxed_in": "r²SCAN", "starting_structure": "a calculated one from the Alexandria database"}, "ground_state": {"method": "r²SCAN", "program": "our DFT code", "energy_above_hull_meV_per_atom": 56, "magnetic_order": "ferrimagnetic"}, "notes_on_the_results": {"notes": ["Within 1.5 eV of the Fermi level the density of states, per eV and atom and averaged over about 0.1 eV, is highest (1.89) at −0.95 eV. Within 1.5 eV of the Fermi level it is lowest (0.32) at +1.15 eV."]}, "run_times": {"this_property": ["Our DFT code, r²SCAN single point with density of states (8 atoms, 540 k-points, 2,816-point k-mesh for the density of states, spin-polarised): 64 s on 16 vCPUs (AMD EPYC)."]}}